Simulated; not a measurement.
{"formula": "C15H11CuN11", "space_group": "P-1", "property": "orbital make-up of the electronic states", "method": {"name": "r²SCAN+rVV10, with Löwdin's projections of the states", "program": "our DFT code", "known_error": "In our tests on 61 crystals, our DFT code and VASP agreed within 0.05 eV on a centre and 1 point on a share nine times in ten, but another choice of orbitals often changes a share by 10 to 60% of itself, and typically moves a centre by 0.1 eV, or by 0.3 for an early metal's d and 0.7 for a metal's p."}, "notes": ["Our DFT code projects the states on free atoms' orbitals, made orthogonal by Löwdin's method, and our own script averages over energy, so counts and shares are approximate.", "A shell's centre is the mean energy of the middle 80% of its filled states, over all its element's atoms, and its marks are the means around their 10% and 90% points. Its count includes its share of the bonds, so a formally empty shell has one too.", "What a shell has below the lowest energy that is counted, as in the 2s bands of N, O and F, is left out, so its count can be short.", "Energies are from the valence-band top, and states are counted down to −12 eV. A shell may have gaps between its marks, so its centre is a mean and needn't be a level. Weight in a distant band can pull a mark far out, and the centre too.", "The shares of the highest filled and the lowest empty state are means over any states that are degenerate with them. Those within 0.3 eV can differ, since a flatter band nearby can outweigh that state.", "The rest of the states lies in shells that aren't named, such as most elements' outer s, or in no orbital, as between the atoms. Most metals' empty p shells aren't projected on, so their neighbours' counts and shares take in part of that weight.", "The remaining notes are on the crystal's structure and ground state.", "r²SCAN makes azides too stable beside N₂. So an azide can seem stable though the real one would release energy by giving off N₂.", "Without a U, the gap in r²SCAN+rVV10 of a compound with moments on an open d shell can be several times too narrow.", "r²SCAN+rVV10 can choose the wrong magnetic order, or give one to a crystal that really has none."], "caution": "The crystal's structure or ground state is in some doubt; see the notes after the results.", "structure": {"cell": {"a": 8.086, "b": 10.216, "c": 11.188, "alpha": 109.49, "beta": 99.9, "gamma": 108.95}, "sites": [["Cu", "2i", -0.0045, 0.3942, 0.1252], ["C", "2i", 0.0438, 0.0557, 0.2408], ["C", "2i", 0.0473, 0.1545, 0.1795], ["C", "2i", 0.0859, 0.9746, 0.6944], ["C", "2i", 0.1779, 0.1956, 0.1082], ["C", "2i", 0.1983, 0.81, 0.7568], ["C", "2i", 0.2102, 0.9073, 0.6939], ["C", "2i", 0.2593, 0.498, 0.4834], ["C", "2i", 0.2773, 0.3476, -0.0023], ["C", "2i", 0.2947, 0.7081, 0.2808], ["C", "2i", 0.2992, 0.1278, 0.0799], ["C", "2i", 0.3382, 0.6694, 0.3926], ["C", "2i", 0.3998, 0.2843, 0.9653], ["C", "2i", 0.4111, 0.596, 0.5968], ["C", "2i", 0.4122, 0.1742, 0.0086], ["C", "2i", 0.491, 0.7671, 0.5064], ["N", "2i", 0.0721, 0.779, 0.8178], ["N", "2i", 0.0952, 0.2876, 0.6475], ["N", "2i", 0.137, 0.4092, 0.7276], ["N", "2i", 0.1664, 0.6083, 0.1629], ["N", "2i", 0.1648, 0.6872, 0.0893], ["N", "2i", 0.1708, 0.305, 0.0688], ["N", "2i", 0.1869, 0.5358, 0.8109], ["N", "2i", 0.2231, 0.5346, 0.3816], ["N", "2i", 0.2876, 0.8283, 0.1596], ["N", "2i", 0.3717, 0.8449, 0.2804], ["N", "2i", 0.4735, 0.2697, 0.3917], ["H", "2i", 0.091, 0.0519, 0.647], ["H", "2i", 0.1421, 0.0047, 0.2382], ["H", "2i", 0.1665, 0.3886, 0.475], ["H", "2i", 0.2897, 0.7529, 0.7592], ["H", "2i", 0.2619, 0.4342, 0.9669], ["H", "2i", 0.3172, 0.932, 0.6481], ["H", "2i", 0.3036, 0.04, 0.1126], ["H", "2i", 0.4398, 0.5663, 0.6804], ["H", "2i", 0.4164, 0.1235, 0.4849], ["H", "2i", 0.4831, 0.3203, 0.9067], ["H", "2i", 0.5089, 0.1248, 0.9849]], "relaxed_in": "r²SCAN+rVV10", "starting_structure": "a measured one from the Crystallography Open Database"}, "values": {"filled_shells": {"Cu 3d": {"electrons_per_atom": 9.3, "centre_eV": -2.12, "lower_mark_eV": -4.5, "upper_mark_eV": -0.4}, "C 2p": {"electrons_per_atom": 2.5, "centre_eV": -5.5, "lower_mark_eV": -9.3, "upper_mark_eV": -1.9}, "N 2p": {"electrons_per_atom": 3.3, "centre_eV": -4.6, "lower_mark_eV": -9.0, "upper_mark_eV": -0.9}, "H 1s": {"electrons_per_atom": 0.7, "centre_eV": -6.35, "lower_mark_eV": -9.5, "upper_mark_eV": -3.8}}, "shares_within_0.3_eV_of_the_valence_band_top_percent": {"N 2p": 55, "Cu 3d": 33, "C 2p": 4, "H 1s": 1, "the rest": 7}, "shares_within_0.3_eV_of_the_conduction_band_bottom_percent": {"Cu 3d": 53, "N 2p": 34, "C 2p": 3, "H 1s": 1, "the rest": 9}, "shares_of_the_highest_filled_state_percent": {"N 2p": 62, "Cu 3d": 24, "C 2p": 4, "H 1s": 1, "the rest": 9}, "shares_of_the_lowest_empty_state_percent": {"Cu 3d": 54, "N 2p": 33, "C 2p": 3, "H 1s": 1, "the rest": 9}, "other_spins_edge_below_the_valence_band_top_eV": 0.01, "other_spins_edge_above_the_conduction_band_bottom_eV": 0.63, "top_and_bottom_have_opposite_spins": true}, "ground_state": {"method": "r²SCAN+rVV10", "program": "our DFT code", "energy_above_hull_meV_per_atom": 294, "magnetic_order": "ferromagnetic", "kind_of_order_is_decided_in_this_method": false}, "notes_on_the_results": {"notes": ["The remaining notes are on the crystal's structure and ground state.", "The magnetic order is undecided, since the lowest states are too close to rank with confidence."]}, "run_times": {"this_property": ["Our DFT code, r²SCAN+rVV10 single point with density of states (76 atoms, 36 k-points, 336-point k-mesh for the density of states, spin-polarised): 17 min on 16 vCPUs (Intel Xeon)."]}}